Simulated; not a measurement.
{"material": "amorphous Hf₀.₉Zr₀.₁O₁.₇₁N₀.₁₉ on Si", "family": "amorphous insulators on silicon, germanium and other cubic channels", "design": {"channel": "Si", "host": "Hf", "guest": "Zr", "share": 0.1, "nitrogen": 0.1}, "what": "one periodic stack of amorphous Hf₀.₉Zr₀.₁O₁.₇₁N₀.₁₉ and Si(001), with two interfaces", "formula": "Hf35Zr4N10O79Si88", "method": "A stack is periodic, with two abrupt interfaces on Si(001), and has no native oxide, interlayer, hydrogen or fixed charge. The insulator has just enough extra anions to take the electrons of the faces' cut bonds. The insulator was melted and quenched between the faces by the learned potential PET-MAD, with every mass set to 25 u, under restraints that keep the channel whole, its back bonds free of anions, the anions apart and the film unpolarised. Then r²SCAN relaxed it for up to about eight steps at one k-point, with the channel's inner planes held, and lined up the two sides by the potentials at their atoms. The insulator's edges are medians over 6 cells of the glass alone, which PET-MAD quenched and r²SCAN relaxed. They are from PBE0 with 1/ε∞ of exact exchange, in one snapshot of PET-MAD's zero-point and 300 K vibrations. The channel's edges are HSE06's at r²SCAN's lattice, with the valence edge raised as spin–orbit coupling raises r²SCAN's. The code is our DFT code, but for the channel's lattice and spin–orbit shift and the glass's ε∞, which are VASP's.", "check_against_measurements": {"summary": "This method failed its check, against internal photoemission from one group on 12 channels and photoemission from seven groups on silicon. Between channels, a change in the insulator's conduction edge over the channel's valence edge was 0.68 eV off (root mean square), where 0.5 was allowed and predicting no change gives 0.70. A change of insulator was 0.69 eV off for electrons, against 0.64, and 0.87 for holes, against 0.92. Without silica, both were about twice as far off as predicting no change. Against internal photoemission, the conduction edges of insulators other than silica lay 0.5 eV too low on silicon, on average, and 0.5 eV too high on germanium. Barriers for holes were 0.7 eV too high on average, and Al₂O₃'s and HfO₂'s on silicon 0.9 to 2.3 eV too high. Nine of the alloy channels weren't compared, SiGe among them. The channel's gap, which the barrier for electrons subtracts, is unchecked, as are the density, the permittivity and the bonds.", "properties": {}}, "caveats": ["The potential feels no long-range field, and it sets where the ions near the interface end up, and so the interface's dipole. Melting eight pairs again in r²SCAN moved their mean barriers by up to 0.7 eV, and the standard errors leave that out.", "A stack has a gap if r²SCAN gives it over 0.3 eV at its one k-point. The others are averaged in, and the mean is unsound if they are the majority.", "By our own rule, a cell is partly crystallised if its cations' strongest Bragg peak is over half a perfect crystal's. Glassy ones have 0.15 to 0.4 of it, and some lie between.", "The hybrid's gaps of these glasses can miss those of real films by about 2 eV either way. Silica's is 9.9 eV against a measured 8.9 (Afanas'ev and Stesmans, 2000)."], "against_photoemission": "This very pair wasn't compared. In the check's HfO₂ on Si, the insulator's conduction edge over the channel's valence edge is 0.65 eV below the median of 3 series of measurements (whose values span 0.1 eV), and the barrier for holes is 1.12 eV above the median of 6 series of measurements (whose values span 0.6 eV). In the check's Hf₀.₉Si₀.₁O₂ on Si, the insulator's conduction edge over the channel's valence edge is 0.25 eV below one group's measured value, and the barrier for holes is 0.63 eV above one group's measured value. Nitrogen moves the valence edge, and this design may miss by another amount.", "this_stack": {"electron_barrier_ev": 1.848, "hole_barrier_ev": 2.172, "r2scan_gap_at_one_k_point_ev": 0.056}, "mean_of_all_stacks": {"electron_barrier_ev": 1.39, "hole_barrier_ev": 2.634, "percent_with_a_gap": 90.0}, "partly_crystallised": false, "strongest_bragg_peak_of_the_cations": 0.334, "mean_atom_of_the_channel_faces": {"bonds_to_insulator_anions": 1.938, "bonds_to_insulator_cations": 0.0, "bonds_along_the_face": 0.125, "share_with_under_four_bonds": 0.0}, "largest_force_left_ev_angstrom": 0.045, "quench_ps": 13.8, "structure_from_learned_potential": {"lattice_angstrom": [[10.88, 0.0, 0.0], [0.0, 10.88, 0.0], [0.0, 0.0, 29.507]], "sites_fractional": [["Si", 0.0162, 0.0243, 0.4653], ["Si", 0.2381, 0.2132, 0.4634], ["Si", 0.0403, 0.5333, 0.4663], ["Si", 0.244, 0.7312, 0.4587], ["Si", 0.4546, 0.9341, 0.4696], ["Si", 0.7397, 0.2455, 0.4614], ["Si", 0.5246, 0.5113, 0.4599], ["Si", 0.7259, 0.7203, 0.4609], ["Si", 0.1284, 0.3708, 0.4208], ["Si", 0.3766, 0.1026, 0.4186], ["Si", 0.1186, 0.8713, 0.4182], ["Si", 0.3759, 0.6143, 0.4139], ["Si", 0.6323, 0.3763, 0.4121], ["Si", 0.873, 0.1234, 0.4166], ["Si", 0.6146, 0.8639, 0.4181], ["Si", 0.8823, 0.6224, 0.418], ["Si", 0.9987, 0.2517, 0.3711], ["Si", 0.2454, 0.9944, 0.3699], ["Si", 0.9967, 0.751, 0.3698], ["Si", 0.2478, 0.4917, 0.3696], ["Si", 0.4977, 0.2442, 0.3712], ["Si", 0.7451, 0.9949, 0.3716], ["Si", 0.4963, 0.7456, 0.3683], ["Si", 0.757, 0.5024, 0.3684], ["Si", 0.125, 0.125, 0.3226], ["Si", 0.375, 0.375, 0.3226], ["Si", 0.125, 0.625, 0.3226], ["Si", 0.375, 0.875, 0.3226], ["Si", 0.625, 0.125, 0.3226], ["Si", 0.875, 0.375, 0.3226], ["Si", 0.625, 0.625, 0.3226], ["Si", 0.875, 0.875, 0.3226], ["Si", 0.0, 0.0, 0.2765], ["Si", 0.25, 0.25, 0.2765], ["Si", 0.0, 0.5, 0.2765], ["Si", 0.25, 0.75, 0.2765], ["Si", 0.5, 0.0, 0.2765], ["Si", 0.75, 0.25, 0.2765], ["Si", 0.5, 0.5, 0.2765], ["Si", 0.75, 0.75, 0.2765], ["Si", 0.125, 0.375, 0.2304], ["Si", 0.375, 0.125, 0.2304], ["Si", 0.125, 0.875, 0.2304], ["Si", 0.375, 0.625, 0.2304], ["Si", 0.625, 0.375, 0.2304], ["Si", 0.875, 0.125, 0.2304], ["Si", 0.625, 0.875, 0.2304], ["Si", 0.875, 0.625, 0.2304], ["Si", 0.0, 0.25, 0.1844], ["Si", 0.25, 0.0, 0.1844], ["Si", 0.0, 0.75, 0.1844], ["Si", 0.25, 0.5, 0.1844], ["Si", 0.5, 0.25, 0.1844], ["Si", 0.75, 0.0, 0.1844], ["Si", 0.5, 0.75, 0.1844], ["Si", 0.75, 0.5, 0.1844], ["Si", 0.125, 0.125, 0.1383], ["Si", 0.375, 0.375, 0.1383], ["Si", 0.125, 0.625, 0.1383], ["Si", 0.375, 0.875, 0.1383], ["Si", 0.625, 0.125, 0.1383], ["Si", 0.875, 0.375, 0.1383], ["Si", 0.625, 0.625, 0.1383], ["Si", 0.875, 0.875, 0.1383], ["Si", 0.9975, 0.9984, 0.0902], ["Si", 0.2498, 0.2539, 0.0922], ["Si", 0.9944, 0.5021, 0.0945], ["Si", 0.2489, 0.7555, 0.0913], ["Si", 0.4963, 0.0032, 0.0927], ["Si", 0.7492, 0.2518, 0.0905], ["Si", 0.4947, 0.5045, 0.0905], ["Si", 0.7461, 0.7572, 0.0918], ["Si", 0.1201, 0.382, 0.0489], ["Si", 0.3758, 0.1306, 0.0464], ["Si", 0.1273, 0.879, 0.0424], ["Si", 0.3713, 0.6336, 0.0429], ["Si", 0.6203, 0.3793, 0.0456], ["Si", 0.8696, 0.1211, 0.0433], ["Si", 0.6197, 0.8827, 0.0455], ["Si", 0.8746, 0.6306, 0.0492], ["Si", 0.0225, 0.2328, 0.0041], ["Si", 0.2511, 0.0161, 0.997], ["Si", 0.044, 0.7019, 0.0061], ["Si", 0.2087, 0.5358, 0.0037], ["Si", 0.5173, 0.2331, 0.9979], ["Si", 0.7195, 0.0202, 0.9948], ["Si", 0.4708, 0.7902, 0.9976], ["Si", 0.7403, 0.5182, 0.0024], ["O", 0.462, 0.0458, 0.8089], ["O", 0.6977, 0.0475, 0.58], ["O", 0.9985, 0.9893, 0.771], ["Hf", 0.1012, 0.1368, 0.9147], ["O", 0.9304, 0.3848, 0.715], ["O", 0.802, 0.8859, 0.7082], ["O", 0.4195, 0.3291, 0.6693], ["O", 0.3096, 0.2381, 0.5132], ["O", 0.3865, 0.6751, 0.767], ["O", 0.2623, 0.7435, 0.9301], ["N", 0.8637, 0.9171, 0.8436], ["O", 0.4436, 0.1531, 0.5799], ["Hf", 0.5992, 0.9641, 0.839], ["O", 0.3451, 0.8303, 0.4814], ["O", 0.7064, 0.1055, 0.8591], ["O", 0.7799, 0.7786, 0.5072], ["O", 0.0786, 0.0592, 0.8511], ["N", 0.6261, 0.134, 0.9752], ["Hf", 0.493, 0.9508, 0.5878], ["O", 0.0407, 0.7535, 0.8707], ["O", 0.2365, 0.2063, 0.6235], ["Hf", 0.5676, 0.7097, 0.7751], ["O", 0.6041, 0.7963, 0.5903], ["O", 0.4364, 0.3813, 0.7592], ["O", 0.5374, 0.5503, 0.8115], ["O", 0.9858, 0.4844, 0.5157], ["O", 0.2316, 0.5261, 0.8544], ["Hf", 0.7685, 0.7356, 0.5719], ["Hf", 0.5638, 0.7113, 0.6557], ["Hf", 0.119, 0.3111, 0.7369], ["O", 0.7907, 0.555, 0.5691], ["O", 0.018, 0.411, 0.594], ["O", 0.4939, 0.5152, 0.8972], ["O", 0.9956, 0.2511, 0.7857], ["Hf", 0.229, 0.8207, 0.632], ["Hf", 0.15, 0.6207, 0.9102], ["N", 0.2349, 0.4889, 0.9502], ["Hf", 0.0509, 0.2558, 0.6313], ["O", 0.6485, 0.3188, 0.574], ["O", 0.5533, 0.8171, 0.7091], ["Hf", 0.6224, 0.4006, 0.8333], ["O", 0.6509, 0.8899, 0.7775], ["O", 0.9872, 0.266, 0.9513], ["Hf", 0.1242, 0.5599, 0.5591], ["O", 0.41, 0.7984, 0.6283], ["Hf", 0.8478, 0.8658, 0.7765], ["O", 0.4792, 0.4337, 0.5039], ["O", 0.2699, 0.8805, 0.8522], ["Hf", 0.6269, 0.9997, 0.7138], ["O", 0.8378, 0.4338, 0.9751], ["Hf", 0.1267, 0.6955, 0.7306], ["O", 0.9898, 0.0063, 0.9338], ["O", 0.0748, 0.8433, 0.6806], ["Zr", 0.8971, 0.6409, 0.8435], ["Hf", 0.3953, 0.2027, 0.786], ["O", 0.5065, 0.1479, 0.7307], ["Hf", 0.8567, 0.3831, 0.9118], ["O", 0.3712, 0.9032, 0.9889], ["Hf", 0.8993, 0.8618, 0.9145], ["O", 0.8245, 0.3022, 0.5017], ["N", 0.4667, 0.2893, 0.8498], ["Hf", 0.3569, 0.8872, 0.9099], ["O", 0.945, 0.2572, 0.8697], ["O", 0.2717, 0.4889, 0.5884], ["O", 0.6235, 0.6162, 0.4772], ["Hf", 0.5123, 0.2698, 0.5309], ["O", 0.1833, 0.5272, 0.752], ["O", 0.2933, 0.9505, 0.5797], ["Hf", 0.8348, 0.5232, 0.7467], ["Hf", 0.1073, 0.8869, 0.8232], ["O", 0.1913, 0.2896, 0.8863], ["Hf", 0.6102, 0.6536, 0.904], ["O", 0.1386, 0.1392, 0.9915], ["O", 0.691, 0.3269, 0.6762], ["O", 0.5045, 0.0042, 0.8979], ["O", 0.9495, 0.4975, 0.8004], ["O", 0.1935, 0.8607, 0.7587], ["Hf", 0.3024, 0.4821, 0.6527], ["O", 0.2348, 0.6566, 0.6732], ["O", 0.158, 0.3789, 0.674], ["Hf", 0.3736, 0.1449, 0.675], ["O", 0.7808, 0.0932, 0.7688], ["Hf", 0.847, 0.3884, 0.5599], ["N", 0.1564, 0.6279, 0.4911], ["O", 0.9366, 0.9949, 0.5103], ["N", 0.8875, 0.864, 0.6011], ["O", 0.2592, 0.9854, 0.6692], ["O", 0.7668, 0.9253, 0.956], ["Zr", 0.3381, 0.5159, 0.7946], ["Hf", 0.8118, 0.2429, 0.7266], ["Zr", 0.8929, 0.108, 0.8263], ["O", 0.7479, 0.6862, 0.6453], ["O", 0.7883, 0.7172, 0.8946], ["O", 0.4776, 0.5507, 0.6659], ["O", 0.7509, 0.1088, 0.6813], ["Hf", 0.5664, 0.1824, 0.9056], ["O", 0.9956, 0.5007, 0.8866], ["Hf", 0.5633, 0.4176, 0.7101], ["O", 0.1222, 0.7146, 0.5913], ["Zr", 0.6613, 0.1826, 0.625], ["O", 0.0016, 0.7478, 0.7866], ["O", 0.7555, 0.5099, 0.866], ["O", 0.6474, 0.585, 0.7251], ["Hf", 0.245, 0.1194, 0.5647], ["O", 0.2501, 0.025, 0.938], ["O", 0.951, 0.6441, 0.708], ["O", 0.661, 0.6011, 0.9683], ["Hf", 0.8844, 0.0317, 0.5723], ["O", 0.0035, 0.7215, 0.9527], ["N", 0.2507, 0.158, 0.7357], ["Hf", 0.8935, 0.7884, 0.6647], ["O", 0.499, 0.9715, 0.5196], ["O", 0.7751, 0.6817, 0.7894], ["Hf", 0.1345, 0.0109, 0.7199], ["O", 0.1346, 0.1125, 0.4861], ["O", 0.8626, 0.2231, 0.6054], ["Hf", 0.3564, 0.3911, 0.906], ["O", 0.6927, 0.3158, 0.8967], ["N", 0.4455, 0.2806, 0.9497], ["O", 0.2247, 0.3332, 0.7966], ["N", 0.529, 0.0412, 0.6522], ["O", 0.0242, 0.1672, 0.6935], ["O", 0.5053, 0.7715, 0.943], ["N", 0.7122, 0.3686, 0.7681], ["Hf", 0.0778, 0.37, 0.8388], ["O", 0.5597, 0.7772, 0.8492], ["O", 0.061, 0.1122, 0.5834], ["O", 0.6163, 0.1879, 0.4864]]}, "structure_after_r2scan": {"lattice_angstrom": [[10.88, 0.0, 0.0], [0.0, 10.88, 0.0], [0.0, 0.0, 29.507]], "sites_fractional": [["Si", 0.0148, 0.0261, 0.4631], ["Si", 0.2393, 0.2151, 0.4625], ["Si", 0.046, 0.5346, 0.466], ["Si", 0.2467, 0.7342, 0.4575], ["Si", 0.4597, 0.9362, 0.469], ["Si", 0.7417, 0.2493, 0.461], ["Si", 0.5258, 0.5118, 0.4588], ["Si", 0.7284, 0.7215, 0.4604], ["Si", 0.1307, 0.3724, 0.4199], ["Si", 0.3797, 0.1047, 0.4184], ["Si", 0.1181, 0.8729, 0.4171], ["Si", 0.3779, 0.6147, 0.4128], ["Si", 0.6327, 0.3766, 0.4109], ["Si", 0.8716, 0.1252, 0.4153], ["Si", 0.6176, 0.866, 0.4172], ["Si", 0.885, 0.6225, 0.418], ["Si", 0.9995, 0.2529, 0.3709], ["Si", 0.2469, 0.9958, 0.3701], ["Si", 0.9974, 0.7509, 0.3695], ["Si", 0.2486, 0.4933, 0.3692], ["Si", 0.4983, 0.2445, 0.371], ["Si", 0.7453, 0.9961, 0.371], ["Si", 0.4978, 0.7469, 0.3684], ["Si", 0.7578, 0.5039, 0.3686], ["Si", 0.125, 0.125, 0.3226], ["Si", 0.375, 0.375, 0.3226], ["Si", 0.125, 0.625, 0.3226], ["Si", 0.375, 0.875, 0.3226], ["Si", 0.625, 0.125, 0.3226], ["Si", 0.875, 0.375, 0.3226], ["Si", 0.625, 0.625, 0.3226], ["Si", 0.875, 0.875, 0.3226], ["Si", 0.0, 0.0, 0.2765], ["Si", 0.25, 0.25, 0.2765], ["Si", 0.0, 0.5, 0.2765], ["Si", 0.25, 0.75, 0.2765], ["Si", 0.5, 0.0, 0.2765], ["Si", 0.75, 0.25, 0.2765], ["Si", 0.5, 0.5, 0.2765], ["Si", 0.75, 0.75, 0.2765], ["Si", 0.125, 0.375, 0.2304], ["Si", 0.375, 0.125, 0.2304], ["Si", 0.125, 0.875, 0.2304], ["Si", 0.375, 0.625, 0.2304], ["Si", 0.625, 0.375, 0.2304], ["Si", 0.875, 0.125, 0.2304], ["Si", 0.625, 0.875, 0.2304], ["Si", 0.875, 0.625, 0.2304], ["Si", 0.0, 0.25, 0.1844], ["Si", 0.25, 0.0, 0.1844], ["Si", 0.0, 0.75, 0.1844], ["Si", 0.25, 0.5, 0.1844], ["Si", 0.5, 0.25, 0.1844], ["Si", 0.75, 0.0, 0.1844], ["Si", 0.5, 0.75, 0.1844], ["Si", 0.75, 0.5, 0.1844], ["Si", 0.125, 0.125, 0.1383], ["Si", 0.375, 0.375, 0.1383], ["Si", 0.125, 0.625, 0.1383], ["Si", 0.375, 0.875, 0.1383], ["Si", 0.625, 0.125, 0.1383], ["Si", 0.875, 0.375, 0.1383], ["Si", 0.625, 0.625, 0.1383], ["Si", 0.875, 0.875, 0.1383], ["Si", 0.9975, 0.9995, 0.0902], ["Si", 0.2498, 0.2543, 0.092], ["Si", 0.9944, 0.5021, 0.094], ["Si", 0.2506, 0.7552, 0.0915], ["Si", 0.4961, 0.0032, 0.0923], ["Si", 0.7483, 0.2526, 0.0907], ["Si", 0.4953, 0.5044, 0.0904], ["Si", 0.7471, 0.7562, 0.0918], ["Si", 0.1229, 0.3839, 0.0482], ["Si", 0.3762, 0.1316, 0.0457], ["Si", 0.1282, 0.8787, 0.043], ["Si", 0.3735, 0.6345, 0.0425], ["Si", 0.6203, 0.3791, 0.0449], ["Si", 0.8707, 0.1244, 0.0433], ["Si", 0.6213, 0.8823, 0.0454], ["Si", 0.8764, 0.6318, 0.0481], ["Si", 0.0238, 0.2356, 0.0038], ["Si", 0.2505, 0.0151, 0.997], ["Si", 0.0479, 0.7024, 0.0056], ["Si", 0.2146, 0.5352, 0.0023], ["Si", 0.521, 0.2307, 0.9969], ["Si", 0.7246, 0.0184, 0.9957], ["Si", 0.4727, 0.7914, 0.9973], ["Si", 0.7419, 0.5173, 0.0025], ["O", 0.4605, 0.0425, 0.8054], ["O", 0.7086, 0.054, 0.5796], ["O", 0.0086, 0.9935, 0.7691], ["Hf", 0.1084, 0.1441, 0.9139], ["O", 0.9398, 0.3909, 0.7142], ["O", 0.8124, 0.8911, 0.7063], ["O", 0.4334, 0.331, 0.666], ["O", 0.3077, 0.2396, 0.512], ["O", 0.3921, 0.6776, 0.7645], ["O", 0.2635, 0.7446, 0.9317], ["N", 0.889, 0.9127, 0.8414], ["O", 0.4491, 0.1525, 0.5769], ["Hf", 0.5933, 0.9615, 0.8375], ["O", 0.3479, 0.8343, 0.4783], ["O", 0.7105, 0.0914, 0.8589], ["O", 0.7815, 0.7798, 0.5063], ["O", 0.0978, 0.0669, 0.8478], ["N", 0.6305, 0.1309, 0.9746], ["Hf", 0.5027, 0.9515, 0.5883], ["O", 0.0502, 0.7512, 0.8697], ["O", 0.2463, 0.2083, 0.6235], ["Hf", 0.5732, 0.7122, 0.7738], ["O", 0.6142, 0.799, 0.5899], ["O", 0.4368, 0.3823, 0.7552], ["O", 0.5442, 0.548, 0.8055], ["O", 0.9957, 0.4823, 0.5147], ["O", 0.2379, 0.53, 0.853], ["Hf", 0.7785, 0.7391, 0.572], ["Hf", 0.5761, 0.7132, 0.6562], ["Hf", 0.1268, 0.3184, 0.7363], ["O", 0.8017, 0.558, 0.567], ["O", 0.0283, 0.4162, 0.5933], ["O", 0.5099, 0.5108, 0.8913], ["O", 0.0003, 0.2561, 0.7836], ["Hf", 0.2408, 0.8236, 0.6321], ["Hf", 0.1563, 0.6208, 0.9095], ["N", 0.2469, 0.4889, 0.9485], ["Hf", 0.061, 0.2594, 0.6312], ["O", 0.6576, 0.3224, 0.5728], ["O", 0.5629, 0.8223, 0.7083], ["Hf", 0.627, 0.405, 0.835], ["O", 0.6617, 0.8947, 0.7769], ["O", 0.9946, 0.2739, 0.9508], ["Hf", 0.1334, 0.5607, 0.5596], ["O", 0.4221, 0.8018, 0.6286], ["Hf", 0.8579, 0.8701, 0.775], ["O", 0.4804, 0.4356, 0.5028], ["O", 0.2757, 0.8768, 0.8528], ["Hf", 0.6367, 0.0049, 0.714], ["O", 0.8364, 0.4317, 0.9743], ["Hf", 0.1373, 0.6997, 0.7301], ["O", 0.972, 0.0305, 0.9211], ["O", 0.0861, 0.8476, 0.6797], ["Zr", 0.9035, 0.6467, 0.8429], ["Hf", 0.4003, 0.205, 0.7851], ["O", 0.5157, 0.152, 0.7305], ["Hf", 0.8643, 0.3849, 0.9115], ["O", 0.3743, 0.9057, 0.9883], ["Hf", 0.9067, 0.8645, 0.9149], ["O", 0.8292, 0.3078, 0.4998], ["N", 0.4762, 0.2883, 0.8476], ["Hf", 0.3582, 0.8869, 0.9111], ["O", 0.9552, 0.2615, 0.8685], ["O", 0.2827, 0.4934, 0.5882], ["O", 0.6245, 0.6178, 0.4743], ["Hf", 0.5198, 0.2745, 0.532], ["O", 0.1912, 0.5281, 0.7495], ["O", 0.3023, 0.9504, 0.5786], ["Hf", 0.8443, 0.5293, 0.7457], ["Hf", 0.1144, 0.8899, 0.8226], ["O", 0.2001, 0.2925, 0.885], ["Hf", 0.6191, 0.6548, 0.9041], ["O", 0.1355, 0.1367, 0.9899], ["O", 0.702, 0.333, 0.6756], ["O", 0.5025, 0.0054, 0.8962], ["O", 0.9567, 0.5025, 0.8003], ["O", 0.204, 0.8654, 0.7582], ["Hf", 0.3137, 0.4853, 0.6526], ["O", 0.2453, 0.6601, 0.672], ["O", 0.1675, 0.3827, 0.6725], ["Hf", 0.3833, 0.1502, 0.6755], ["O", 0.794, 0.0959, 0.77], ["Hf", 0.8567, 0.3915, 0.5593], ["N", 0.1606, 0.6304, 0.4891], ["O", 0.9382, 0.9983, 0.5088], ["N", 0.8994, 0.8674, 0.5994], ["O", 0.2708, 0.989, 0.6683], ["O", 0.7775, 0.9218, 0.9585], ["Zr", 0.3465, 0.5175, 0.7932], ["Hf", 0.825, 0.2471, 0.7293], ["Zr", 0.9062, 0.1047, 0.8285], ["O", 0.7608, 0.6902, 0.6435], ["O", 0.7909, 0.7296, 0.8926], ["O", 0.4877, 0.5542, 0.665], ["O", 0.7609, 0.1147, 0.6824], ["Hf", 0.5781, 0.1773, 0.9052], ["O", 0.0014, 0.5039, 0.8867], ["Hf", 0.575, 0.4212, 0.7104], ["O", 0.1344, 0.7169, 0.5898], ["Zr", 0.6735, 0.1882, 0.6262], ["O", 0.0123, 0.7494, 0.7845], ["O", 0.7611, 0.5169, 0.8676], ["O", 0.6589, 0.5922, 0.7221], ["Hf", 0.2553, 0.1206, 0.5654], ["O", 0.2466, 0.0217, 0.9381], ["O", 0.9621, 0.6476, 0.706], ["O", 0.6641, 0.6006, 0.9674], ["Hf", 0.8943, 0.0362, 0.5719], ["O", 0.0088, 0.7294, 0.9522], ["N", 0.2596, 0.1643, 0.7339], ["Hf", 0.9052, 0.7922, 0.664], ["O", 0.5083, 0.9675, 0.5188], ["O", 0.7842, 0.686, 0.7882], ["Hf", 0.1451, 0.0145, 0.7197], ["O", 0.1323, 0.1153, 0.4802], ["O", 0.8738, 0.2286, 0.6045], ["Hf", 0.3651, 0.3903, 0.9051], ["O", 0.7051, 0.3097, 0.8933], ["N", 0.4535, 0.2789, 0.9478], ["O", 0.2312, 0.3372, 0.796], ["N", 0.5403, 0.0472, 0.6512], ["O", 0.0342, 0.1713, 0.692], ["O", 0.5076, 0.7713, 0.9423], ["N", 0.7196, 0.3759, 0.7667], ["Hf", 0.0846, 0.3751, 0.8381], ["O", 0.5648, 0.7735, 0.8464], ["O", 0.0707, 0.1163, 0.5817], ["O", 0.6186, 0.1923, 0.486]]}, "definitions": "The barrier for holes is the channel's valence edge less the insulator's, and that for electrons is the insulator's conduction edge less the channel's. By our own rule, the glass's valence edge passes over one filled level for every 20 anions, which in oxides usually puts it 0.2 to 0.7 eV under the highest, and with nitrogen can put it further. Its conduction edge passes over up to as many empty levels that are spread over fewer than ten atoms.", "run_times": ["r²SCAN and HSE06 on the channel's crystal in our DFT code (8 atoms): 26 s on 16 vCPUs (Intel Xeon).", "melt, quench and vibrations of the glass with PET-MAD, 6 runs (99 atoms): 2,649 to 2,935 s each on 4 vCPUs (AMD EPYC).", "r²SCAN relaxation of the glass in our DFT code, 6 runs (99 atoms): 264 to 1,214 s each on 16 vCPUs (AMD EPYC, Intel Xeon).", "levels of the glass in our DFT code, once with HSE06 and twice with dielectric-dependent PBE0, 6 runs (99 atoms): 706 to 851 s each on 16 vCPUs (AMD EPYC, Intel Xeon).", "melt and quench of the insulator on the channel with PET-MAD, 10 runs (216 atoms): 578 to 5,066 s each on 16 vCPUs (AMD EPYC, Intel Xeon).", "r²SCAN relaxation of the stack in our DFT code, 10 runs (216 atoms): 151 to 537 s each on 16 vCPUs (AMD EPYC, Intel Xeon)."]}